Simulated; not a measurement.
{"formula": "LiBiW2O8", "space_group": "P2/c", "property": "band gap", "method": {"name": "HSE06, without phonons or spin–orbit coupling, but for the values that name the coupling", "program": "dft", "known_error": "In our tests on 25 oxides of early transition metals to which it gave 2 to 4 eV, HSE06 missed the measured gap, mostly an edge of absorption, by 0.4 eV on average, and was usually too wide."}, "notes": ["HSE06's band edges were sought on its k-mesh, at points where the ground state's bands lie at or near their edges, and where its own levels pointed to a narrower gap. So a place that symmetry doesn't fix is usually taken from those bands, and is only rough.", "The change that spin–orbit coupling makes to the gap is from HSE06 made self-consistent with it.", "Coordinates of k are in the reciprocal axes of the conventional cell."], "structure": {"cell": {"a": 4.976, "b": 6.103, "c": 11.054, "beta": 114.48}, "sites": [["Li", "2e", 0, 0.2657, 0.25], ["Bi", "2f", 0.5, 0.8264, 0.25], ["W", "4g", 0.2681, 0.3274, 0.0189], ["O", "4g", 0.1518, 0.3975, 0.5955], ["O", "4g", 0.2225, 0.1487, 0.1364], ["O", "4g", 0.2754, 0.1403, 0.8956], ["O", "4g", 0.3455, 0.4115, 0.3909]], "relaxed_in": "r²SCAN", "starting_structure": "a calculated one from the Materials Project"}, "values": {"band_gap_eV": 3.34, "gap_type": "indirect", "valence_top_at": "zone-boundary point k = (0, 0.5, 0)", "conduction_bottom_at": "near k = (0.16, 0.5, −0.51)", "least_direct_gap_eV": 3.43, "least_direct_gap_at": "zone-boundary point k = (0, 0.5, 0)", "band_gap_with_spin_orbit_eV": 2.89, "least_direct_gap_with_spin_orbit_eV": 3.06}, "ground_state": {"method": "r²SCAN", "program": "dft", "energy_above_hull_meV_per_atom": 0, "band_gap_eV": 2.6, "band_gap_with_spin_orbit_eV": 2.22, "magnetic_order": "none"}, "run_times": {"this_property": ["HSE06 single point with band energies, 2 runs (24 atoms): 18 s (18 k-points, bands at 3 k-points) and 41 s (36 k-points, bands at 7 k-points) on 16 vCPUs.", "HSE06+SOC single point with band energies (24 atoms, 18 k-points, bands at 3 k-points): 2.1 min on 32 vCPUs (Intel Xeon).", "Together these used 82 vCPU-minutes."]}}